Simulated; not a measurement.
{"formula": "Ba2MgBi2", "space_group": "Cmc2_1", "property": "surface energy and band edges", "of": {"face": "(1 0 0)", "termination": "Ba2MgBi2, with Ba2MgBi2 at 2.50 Å beneath it as cut"}, "method": {"name": "r²SCAN+rVV10 on a slab, with HSE06 for the band edges that are marked so", "program": "dft", "known_error": "In our tests on ten faces, ionisation energies were on average 0.4 eV off in HSE06 and 0.8 in r²SCAN, and up to 1.1 and 1.7 too low (MgO), and seven faces' affinities 0.3 and 0.4 eV off on average, and up to 0.9 and 1.2; the surface energy is untested."}, "notes": ["The band edges are the crystal's own, and leave out the face's states in the gap.", "The slab is bare and stoichiometric. A learned potential (PET-OMat) chose its cut and starting positions, from which r²SCAN+rVV10 relaxed it, with its middle held. A reconstruction may have been missed.", "The remaining notes are on the crystal's structure and ground state.", "The ground state's two gaps alone don't show whether spin–orbit coupling has inverted the bands.", "Without spin–orbit coupling, the gap in r²SCAN+rVV10 of a compound of Pb, Bi or Po can be far wider than the real one, as it is in PbTe and Bi₂Te₃.", "With spin–orbit coupling a gap in r²SCAN+rVV10 is usually too narrow, unless the bands are inverted, so it needn't be nearer the real one than the gap without."], "caution": "Some of these results are doubtful; see the notes after them.", "structure": {"cell": {"a": 4.996, "b": 18.659, "c": 8.538}, "sites": [["Ba", "4a", 0, 0.0325, 0], ["Ba", "4a", 0, 0.205, 0.3254], ["Mg", "4a", 0, 0.4076, 0.148], ["Bi", "4a", 0, 0.1686, 0.7278], ["Bi", "4a", 0, 0.4372, 0.7929]], "relaxed_in": "r²SCAN+rVV10", "starting_structure": "a calculated one from the Open Quantum Materials Database", "slab": {"atoms": 80, "thickness_A": 20.0, "surface_cell": {"a": 8.54, "b": 18.66, "gamma": 90.0}}}, "values": {"surface_energy_J_per_m2": 0.77, "ionisation_energy_eV": 3.69, "electron_affinity_eV": 2.83, "ionisation_energy_hse06_eV": 3.75, "electron_affinity_hse06_eV": 2.79, "gap_at_face_eV": 0.75, "filled_surface_states_above_valence_top_eV": 0.1, "tensile_surface_stress_averaged_over_directions_N_per_m": 0.1, "outer_atoms_move_out_from_slab_middle_A": {"Ba": {"least": -0.26, "greatest": -0.04}, "Bi": {"least": -0.02, "greatest": 0.12}, "Mg": -0.08}}, "ground_state": {"method": "r²SCAN+rVV10", "program": "dft", "energy_above_hull_meV_per_atom": 0, "magnetic_order": "none"}, "notes_on_the_results": {"notes": ["The cut breaks 10.0 Ba–Bi (3.54 to 3.65 Å) and 2.5 Mg–Bi (2.95 Å) bonds per nm², besides 5.0 Ba–Mg (3.64 to 4.06 Å) contacts, for the two new faces together.", "The values leave out spin–orbit coupling, which takes the crystal's gap from 0.85 to 0.43 eV, and can move both band edges. If it inverts the bands, the real face may have states that cross the gap."]}, "run_times": {"this_property": ["The learned potential PET-OMat, first guess at the structure, which DFT may not use (10 atoms): 13 s on 4 vCPUs (AMD EPYC).", "The learned potential PET-OMat, screening and relaxations of candidate slabs, 5 runs (at most 128 atoms): from 30 s (1 face) to 3.9 min (13 faces) on 16 vCPUs (AMD EPYC), summing to 7.2 min.", "r²SCAN+rVV10 relaxation in a fixed cell, 6 runs (cell with vacuum): from 23 s (20 atoms, 15 k-points, 4 steps) to 2.8 min (60 atoms, 6 k-points, 6 steps) on 16 vCPUs (AMD EPYC), summing to 8.1 min.", "r²SCAN+rVV10 single point, 23 runs: from 15 s (20 atoms, 36 k-points) to 4.8 min (60 atoms, 30 k-points, cell with vacuum) on 16 vCPUs (AMD EPYC), summing to 28 min.", "r²SCAN+rVV10 single point, 4 runs: from 20 s (20 atoms, 8 k-points, cell with vacuum) to 34 s (10 atoms, 96 k-points) on 4 vCPUs (AMD EPYC), summing to 1.8 min.", "r²SCAN+rVV10 single point with band energies, 3 runs (cell with vacuum): from 59 s (30 atoms, 24 k-points, bands at 22 k-points) to 3.5 min (80 atoms, 8 k-points, bands at 10 k-points) on 16 vCPUs (AMD EPYC), summing to 8.0 min.", "r²SCAN+rVV10 single point with band energies (10 atoms, 48 k-points, bands at 1 k-point): 14 s on 4 vCPUs (AMD EPYC).", "HSE06 single point with band energies (10 atoms, 48 k-points, bands at 2 k-points): 40 s on 32 vCPUs (AMD EPYC).", "HSE06 single point, 3 runs (cell with vacuum): from 52 s (20 atoms, 8 k-points) to 3.4 min (40 atoms, 4 k-points) on 16 vCPUs (AMD EPYC), summing to 5.9 min.", "Together these used 16 vCPU-hours.", "These runs were for 6 cuts of its faces together."]}}